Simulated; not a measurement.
{"formula": "Ca8In3", "space_group": "P-1", "property": "Bader charges", "method": {"name": "r²SCAN, with Bader's analysis of the density", "program": "our DFT code", "known_error": "In our tests on over 100 crystals, our DFT code's and VASP's mean charges of an element differed by 0.01 e in the median, and by about 0.3 e at most, in perchlorates, where our DFT code's match a calculation with all the electrons."}, "notes": ["Sites are numbered by element in the order of the structure's list, and are given only where an element's atoms differ by 0.05 e or more.", "A Bader charge is not an oxidation state: in a salt it's usually smaller, and in an alloy it also counts how the atoms share the space.", "Our own script averages the atoms' charges, and gives any maximum of the density on a bond between two like atoms of a non-metal or metalloid to those atoms.", "The remaining notes are on the crystal's structure and ground state.", "r²SCAN can give a metal moments that are too large, or that the real one lacks, and can choose the wrong order."], "caution": "Some of these results are doubtful; see the notes after them.", "values": {"mean_charges_e": null}, "structure": {"cell": {"a": 9.583, "b": 9.661, "c": 9.727, "alpha": 69.79, "beta": 79.03, "gamma": 60.31}, "sites": [["Ca", "2i", 0.0208, 0.0994, 0.6479], ["Ca", "2i", 0.0454, 0.6219, 0.1103], ["Ca", "2i", 0.1215, 0.652, 0.7004], ["Ca", "2i", 0.2964, 0.0018, 0.1115], ["Ca", "2i", 0.3309, 0.2023, 0.3504], ["Ca", "2i", 0.3329, 0.2083, 0.7039], ["Ca", "2i", 0.3477, 0.731, 0.893], ["Ca", "2i", 0.4004, 0.5615, 0.3287], ["In", "1a", 0, 0, 0], ["In", "1g", 0, 0.5, 0.5], ["In", "2i", 0.3365, 0.34, 0.9736], ["In", "2i", 0.336, 0.8376, 0.5]], "relaxed_in": "r²SCAN", "starting_structure": "a calculated one from the Materials Project"}, "ground_state": {"method": "r²SCAN", "program": "our DFT code", "energy_above_hull_meV_per_atom": 0, "magnetic_order": "ferromagnetic", "kind_of_order_is_decided_in_this_method": false}, "notes_on_the_results": {"notes": ["A run for this analysis departs from the ground state's: a moment differs by 0.63 μB. So one of the two isn't converged, or they are in different states. For that reason its figures, which follow, don't count as the crystal's values.", "Bader charges, in e, as each element's mean: Ca +1.21 and In −3.23.", "Where an element's atoms differ, their charges by site are: Ca1 +1.24, Ca2 +1.23, Ca3 +1.16, Ca4 +1.24, Ca5 +1.22, Ca6 +1.17, Ca7 +1.23, Ca8 +1.21, In1 −3.44, In2 −3.16, In3 −3.23 and In4 −3.16.", "The atoms' regions have mean volumes, in Å³, of: Ca 19.0 and In 71.7.", "The remaining notes are on the crystal's structure and ground state.", "An estimate puts this formula's other structure higher. It rests on a stored DFT result in VASP's r²SCAN, shifted by a fit to the scale of our DFT code's r²SCAN. Only the shift depends on a structure that a learned potential relaxed.", "The magnetic order is undecided, since no order with opposed spins was tried."]}, "run_times": {"this_property": ["Our DFT code, r²SCAN single point with Bader charges, 2 runs (22 atoms, 150 k-points, spin-polarised): 11 min each on 16 vCPUs (AMD EPYC)."]}}